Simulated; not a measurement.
{"formula": "Na4Zr2TiO4(CO3)4", "space_group": "C2/c", "property": "Bader charges", "method": {"name": "r²SCAN, with Bader's analysis of the density", "program": "our DFT code", "known_error": "In our tests on over 100 crystals, our DFT code's and VASP's mean charges of an element differed by 0.01 e in the median, and by about 0.3 e at most, in perchlorates, where our DFT code's match a calculation with all the electrons."}, "notes": ["Sites are numbered by element in the order of the structure's list, and are given only where an element's atoms differ by 0.05 e or more.", "A Bader charge is not an oxidation state: in a salt it's usually smaller, and in an alloy it also counts how the atoms share the space.", "Our own script averages the atoms' charges, and gives any maximum of the density on a bond between two like atoms of a non-metal or metalloid to those atoms.", "The remaining notes are on the crystal's structure and ground state.", "In a wide-gap oxide of Ti, V, Nb, Ta, Mo or W, the gap in r²SCAN is typically 0 to 15% below the measured edge of absorption, by our tests."], "values": {"mean_charges_e": {"Na": 0.9, "Zr": 2.71, "Ti": 2.38, "C": 2.36, "O": -1.3}, "charges_of_unlike_sites_e": {"O1": -1.3, "O2": -1.3, "O3": -1.33, "O4": -1.27, "O5": -1.26, "O6": -1.33, "O7": -1.31, "O8": -1.33}, "mean_basin_volumes_Å3": {"Na": 8.5, "Zr": 9.7, "Ti": 6.8, "C": 3.1, "O": 14.2}}, "structure": {"cell": {"a": 10.206, "b": 6.632, "c": 17.799, "beta": 94.19}, "sites": [["Na", "8f", 0.0987, 0.0459, 0.0816], ["Na", "8f", 0.1285, 0.4266, 0.5675], ["Zr", "8f", 0.1919, 0.2949, 0.2481], ["Ti", "4e", 0, 0.79, 0.25], ["C", "8f", 0.0954, 0.3228, 0.385], ["C", "8f", 0.1505, 0.1611, 0.9002], ["O", "8f", 0.0209, 0.2906, 0.3229], ["O", "8f", 0.0383, 0.2108, 0.8655], ["O", "8f", 0.0497, 0.3481, 0.4471], ["O", "8f", 0.1355, -0.0134, 0.2401], ["O", "8f", 0.1364, 0.3968, 0.7361], ["O", "8f", 0.1548, 0.073, 0.9622], ["O", "8f", 0.2204, 0.3208, 0.3739], ["O", "8f", 0.2407, 0.2989, 0.1316]], "relaxed_in": "r²SCAN", "starting_structure": "a measured one from the Crystallography Open Database"}, "ground_state": {"method": "r²SCAN", "program": "our DFT code", "energy_above_hull_meV_per_atom": 0, "magnetic_order": "none"}, "run_times": {"this_property": ["Our DFT code, r²SCAN single point with Bader charges (54 atoms, 72 k-points): 39 s on 16 vCPUs (AMD EPYC)."]}}